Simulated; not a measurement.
{"formula": "C36H30As2N2O4Pd", "space_group": "P-1", "property": "effective masses", "method": {"name": "r²SCAN+rVV10 without spin–orbit coupling or phonons, as the bare bands' conductivity masses, averaged over each edge's carriers at 300 K", "program": "The DFT code and BoltzTraP2 26.3.1"}, "notes": ["A carrier's mass is the harmonic mean over directions.", "The distance to the next band is the least at one k-point, among the states within 0.1 eV of the edge.", "A density-of-states mass gives the effective density of states at 300 K, and can lie under the conductivity mass where a band isn't parabolic.", "Values are capped at 50 mₑ. A heavier mass is only rough, and the interpolation's noise can make it far too light.", "Coordinates of k are in the reciprocal axes of the conventional cell.", "The remaining notes are on the crystal's structure and ground state.", "In a crystal of molecules, the gap in r²SCAN+rVV10 was typically 35 to 45% narrower than by G₀W₀ in our tests."], "caution": "Some of these results are doubtful; see the notes after them.", "values": {"electron_mass_mₑ": 7.7, "electron_masses_by_direction_mₑ": {"at 24° from b": 5.0, "at 3° from c": 6.4, "at 4° from the normal to the bc plane": 33}, "electron_density_of_states_mass_mₑ": 5.8, "effective_density_of_conduction_states_at_300_K_per_cm3": 3.5e+20, "conduction_bottom_at": "zone-boundary point k = (0.5, 0, 0)", "distance_to_the_next_conduction_band_eV": 0.17, "hole_mass_mₑ": 32, "hole_masses_by_direction_mₑ": {"at 19° from c": 17, "at 14° from [111]": 32, "at 13° from [1−10]": "over 50"}, "hole_density_of_states_mass_mₑ": 13, "effective_density_of_valence_states_at_300_K_per_cm3": 1.1e+21, "valence_top_at": "zone-boundary point k = (0, 0, 0.5)", "distance_to_the_next_valence_band_eV": 0.0}, "structure": {"cell": {"a": 9.475, "b": 9.909, "c": 10.051, "alpha": 112.36, "beta": 90.4, "gamma": 115.2}, "sites": [["N", "2i", 0.2083, 0.145, 0.9639], ["H", "2i", 0.0404, 0.2848, 0.7928], ["H", "2i", 0.0514, 0.0234, 0.3361], ["H", "2i", 0.1192, 0.5341, 0.752], ["H", "2i", 0.0903, 0.767, 0.5056], ["H", "2i", 0.2016, 0.0692, 0.5659], ["H", "2i", 0.2191, 0.8415, 0.1403], ["H", "2i", 0.2936, 0.5447, 0.4579], ["H", "2i", 0.295, 0.8468, 0.9285], ["H", "2i", 0.3179, 0.458, 0.1422], ["H", "2i", 0.3536, 0.8428, 0.4383], ["H", "2i", 0.396, 0.3492, 0.739], ["H", "2i", 0.3993, 0.7123, 0.1077], ["H", "2i", 0.4478, 0.5872, 0.6822], ["H", "2i", 0.4121, 0.0806, 0.3852], ["H", "2i", 0.4437, 0.0843, 0.1418], ["Pd", "1a", 0, 0, 0], ["C", "2i", 0.006, 0.4816, 0.7833], ["C", "2i", 0.0392, 0.6605, 0.195], ["C", "2i", 0.0942, 0.4455, 0.1981], ["C", "2i", 0.1382, 0.1468, 0.4123], ["C", "2i", 0.1628, 0.2818, 0.3839], ["C", "2i", 0.1756, 0.8031, 0.7218], ["C", "2i", 0.1847, 0.7301, 0.1562], ["C", "2i", 0.1923, 0.8017, 0.5839], ["C", "2i", 0.222, 0.1724, 0.5409], ["C", "2i", 0.2399, 0.5149, 0.158], ["C", "2i", 0.2738, 0.4402, 0.4804], ["C", "2i", 0.2855, 0.658, 0.138], ["C", "2i", 0.3075, 0.8465, 0.8213], ["C", "2i", 0.3328, 0.331, 0.6384], ["C", "2i", 0.3413, 0.8453, 0.5462], ["C", "2i", 0.36, 0.4641, 0.6074], ["C", "2i", 0.4555, 0.8879, 0.7825], ["C", "2i", 0.4725, 0.8883, 0.6453], ["As", "2i", 0.0249, 0.2392, 0.2149], ["O", "2i", 0.2074, 0.1765, 0.8569], ["O", "2i", 0.3332, 0.2026, 0.0511]], "relaxed_in": "r²SCAN+rVV10", "starting_structure": "a measured one from the Crystallography Open Database"}, "ground_state": {"method": "r²SCAN+rVV10", "program": "dft", "energy_above_hull_meV_per_atom": 294, "magnetic_order": "none"}, "notes_on_the_results": {"notes": ["Holes, whose edge lies at the zone-boundary point k = (0, 0, 0.5): 16.7 mₑ at 19° from c, 32.4 at 14° from [111] and 310 at 13° from [1−10], with a harmonic mean of 31.9. Their density-of-states mass, with all bands and valleys, is 12.5 mₑ. At the edge's own wavevector, the next band lies 0.08 eV lower. Among the states within 0.1 eV of the edge, that vertical distance falls to zero.", "HSE06 puts the valence top at zone-boundary point k = (0.5, −0.5, 0.5), so the holes' masses may differ from these."], "on_the_method": {"known_error": "We have no test on crystals of molecules or on bands as narrow as its electrons' and holes', whose masses depend strongly on the functional, and whose real carriers often hop as small polarons."}}, "run_times": {"this_property": ["r²SCAN+rVV10 single point with band energies, 4 runs (75 atoms, 18 k-points): from 47 s (bands at 42 k-points) to 4.4 min (bands at 320 k-points) on 16 vCPUs (Intel Xeon), summing to 10 min.", "BoltzTraP2, band interpolation and Boltzmann transport (75 atoms, 5 bands, 262 irreducible k-points): 7 s on 4 vCPUs (AMD EPYC).", "Together these used 2.7 vCPU-hours."]}}